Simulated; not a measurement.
{"property": "hyperfine couplings of a paramagnetic defect, as ESR and ENDOR would see them", "host": "wurtzite GaN", "formula": "GaN", "defect": "Cd on a site of Ga next to Fe on a site of Ga", "symbol": "Cd_Ga–Fe_Ga", "charge": 0, "spin_S": "2", "method": "Every coupling is calculated by DFT, and not measured, in the plane-wave PAW program VASP 6.6.1 (a patched build), with the tensors as in Szász, Hornos, Marsman and Gali (Phys. Rev. B 88, 075202). Each is under its method's name: the screened hybrid HSE06; DD-PBE0, an unscreened hybrid with a share of 1/ε∞ = 0.184 of exact exchange (with ε∞ from r²SCAN in our DFT code); the meta-GGA r²SCAN; or the GGA PBEsol. With less exact exchange a trapped carrier tends to spread further. The cell has 156 sites, on r²SCAN's lattice from our DFT code, with the Γ point alone, a cutoff of 405 eV and the PAW files Cd_GW, Fe_pv, Ga_d_GW and N. The starting structure and the spin came from an earlier search over sites, shapes and spins, in r²SCAN and HSE06 in our DFT code. HSE06 relaxed it at that spin, aiming at forces under 0.05 eV/Å. Each method was then made self-consistent at that one structure and spin, from HSE06's orbitals. To show the one k-point's error, which is probably smaller in the hybrids, PBEsol was also run on a 2×2×2 Monkhorst–Pack mesh. The contact term includes VASP's perturbative term for the core's polarisation at Fe and N, which VASP finds with a GGA's potential in every method. It leaves out the frozen core's polarisation at Cd and Ga. No zero-field splitting is given, since this method can't give one for spins on heavier atoms or on separate anions. The calculation is scalar-relativistic, with no spin–orbit coupling, and so has no g shift and no orbital term. It has no vibrations either. Nuclear spins, moments and abundances are from EasySpin's table, after Stone (IAEA INDC(NDS)-0658 and 0650).", "lab_check": "For transition-metal guests' own nuclei, the method missed its check against 28 measured couplings: HSE06's median error in a coupling's size was 39%, with 8 within 30%. DD-PBE0's was 39%, r²SCAN's 51% and PBEsol's 48%. Even the 16 d³ and d⁵ ions of V to Fe, which have little orbital moment, were all too small in size in HSE06, by 30 to 57%. The 5 d⁷ and d⁸ ions of Co, Ni and Cu, whose orbital term is left out, were all too large, by 15 to 216%. For nuclei other than transition-metal guests' own, the method passed its check against 73 measured couplings of 45 centres: HSE06's median error in a coupling's size was 7%, with 65 within 30%. DD-PBE0's was 7%, r²SCAN's 10% and PBEsol's 19%. HSE06's median error in 16 measured quadrupole couplings' sizes was 8%, and 58 of 71 centres had the point group of their source's model. Signs weren't checked, and many of the measured values were read from abstracts or from others' tables. Another 8 measured centres have no finished calculation.", "known_error": "In tests in HSE06 on a few centres, the largest coupling of the atom with the most spin changed by up to 7% in a cell twice as large (5 centres, in SiC, AlN, Si₃N₄ and HfO₂), by up to 3% with a higher cutoff and finer grids (9 centres), and by under 1% when relaxed further (10). In the first two of those tests, weaker couplings changed by up to 11% and 6%. All of those were at the Γ point. For five more centres in smaller cells of InGaZnO₄, In₂O₃ and ZnO, three of them at a mean-value point, the higher cutoff and finer grids changed none by over 4%. In narrower gaps the spin reaches further, and the errors are larger: for Se⁺ in Si, in PBEsol, 512 sites on a mesh changed the nearest Si's coupling by about 20%, and a weaker one by over a factor of two. Each PAW file was tested on a few small radicals or free ions, against all-electron X2C in PySCF in the same functional, with the coupling's operator by our own code. Each isotope below has VASP's error in a for the worst test with s-like spin, and for the worst with pure p or d spin, whose a comes from polarisation alone, where there was such a test. Those errors are percentages of the all-electron HSE06 value, and a positive one lies on the side away from zero. With p or d spin, much of r²SCAN's and PBEsol's difference from HSE06 in a is this error in the core's treatment, so b and the atoms' spins compare the functionals more fairly. The field gradients weren't tested in that way. Quadrupole couplings of B, Zn, Ga, Ge and In may be somewhat off. Searching 61 defects again, with three times the random moves, found a lower state at 7 of their 183 stable charges (4%).", "definitions": "Couplings are for H = S·A·I, with the state's whole spin S, and include the sign of the isotope's magnetic moment. The isotropic part a is the contact term. The axial part b is half of the dipolar principal value of largest size, so an axial tensor has a + 2b along its axis and a − b across it. At g = 2, 28.0 MHz splits a line by 1 mT. Vzz is the electric field gradient's principal value of largest size, and η is |Vxx − Vyy|/|Vzz|. In the methods other than HSE06, b and Vzz are from the principal values whose axes lie nearest to HSE06's. An atom's spin is the net spin, in electrons, of all the space that is nearer to it than to any other atom, so a vacancy's is shared among its neighbours. The parts by angular momentum are those within its PAW sphere, which misses much of a diffuse orbital and can take in some of a neighbour's. Places are in Å from the defect's middle. They and the axes are in the Cartesian frame of the primitive cell below. A small v is a vacancy.", "notes": ["Spin lies in the d shell of Fe. Except in high-spin d⁵ and octahedral d³, the missing orbital term can change its couplings by up to a factor of three, or even their sign."], "structure_in_HSE06": {"in_words": "One Cd lies on a 4-fold site of Ga, with 4 N at 2.16 to 2.24 Å. One Fe lies on a 4-fold site of Ga, with 4 N at 1.85 to 1.96 Å. Those two atoms are 3.20 Å apart.", "atoms_as_element_x_y_z_spin": ["Cd -1.60 0.02 0.01 -0.01", "Fe 1.60 -0.02 -0.01 3.81", "N 0.23 -1.04 -0.72 -0.15", "N 3.15 -0.93 -0.65 -0.01", "N 1.57 1.83 -0.64 0.16", "N 1.58 -0.01 1.94 0.16", "N -1.60 2.04 -0.72 -0.01", "N -1.60 -0.01 2.17 -0.01", "N -3.35 -1.02 -0.72 -0.06"]}, "spin_on_all_atoms_by_element": {"HSE06": {"Cd": -0.01, "Fe": 3.81, "Ga": 0.12, "N": 0.08}, "DD-PBE0": {"Cd": -0.01, "Fe": 3.66, "Ga": 0.13, "N": 0.22}, "r²SCAN": {"Cd": 0.0, "Fe": 3.53, "Ga": 0.13, "N": 0.34}, "PBEsol": {"Cd": 0.0, "Fe": 3.22, "Ga": 0.16, "N": 0.62}, "PBEsol on the mesh": {"Cd": 0.0, "Fe": 3.21, "Ga": 0.17, "N": 0.62}}, "isotopes": {"¹¹¹Cd": {"I": "1/2", "γ/2π_MHz/T": -9.069, "natural_abundance_percent": 12.8, "tests_on_radicals": {"with s-like spin": {"all_electron_a_in_HSE06_MHz": -3658, "VASP's_error_percent": {"HSE06": -2, "r²SCAN": -4, "PBEsol": 2}}, "VASP's_error_in_b_in_HSE06_percent": 3}}, "⁵⁷Fe": {"I": "1/2", "γ/2π_MHz/T": 1.379, "natural_abundance_percent": 2.119, "tests_on_radicals": {"with pure d spin": {"all_electron_a_in_HSE06_MHz": -40.0, "VASP's_error_percent": {"HSE06": -3, "r²SCAN": 23, "PBEsol": 2}}}}, "⁶⁹Ga": {"I": "3/2", "γ/2π_MHz/T": 10.248, "Q_barn": 0.171, "natural_abundance_percent": 60.108, "tests_on_radicals": {"with s-like spin": {"all_electron_a_in_HSE06_MHz": 1783, "VASP's_error_percent": {"HSE06": -1, "r²SCAN": -3, "PBEsol": 0}}, "with pure p spin": {"all_electron_a_in_HSE06_MHz": -310, "VASP's_error_percent": {"HSE06": 22, "r²SCAN": 31, "PBEsol": 5}}, "VASP's_error_in_b_in_HSE06_percent": -2}}, "¹⁴N": {"I": "1", "γ/2π_MHz/T": 3.078, "Q_barn": 0.02044, "natural_abundance_percent": 99.632, "tests_on_radicals": {"with s-like spin": {"all_electron_a_in_HSE06_MHz": 127, "VASP's_error_percent": {"HSE06": 2, "r²SCAN": 13, "PBEsol": 5}}, "with pure p spin": {"all_electron_a_in_HSE06_MHz": 26.2, "VASP's_error_percent": {"HSE06": 6, "r²SCAN": 67, "PBEsol": 22}}, "VASP's_error_in_b_in_HSE06_percent": 3}}}, "about_the_shells": "No symmetry was imposed on the runs. The approximate point group has those of the crystal's operations that keep the nearby atoms within 0.07 Å (0.2 Å in a flexible network, if its bonds match), and the main spins and their couplings within 15%, in HSE06 or on a mesh if one was run. Spins and tensors are averaged over it, since the supercell and its k-point often have less symmetry than the defect. Where they split like nuclei by more than that, the group found is too low. A shell is the nuclei of one element that lie about as far from the defect's middle and whose principal values match within about 5% of the largest, by symmetry or by chance. Its values are their mean, and its place, neighbours and axis are those of one of them. Only the defect's own atoms, those with the most spin and the most strongly coupled are given, and none that lies nearly as close to the defect's image in the next cell. The values are for one frozen structure, whose spin can be gathered on fewer atoms than ESR finds. A real centre that hops or tunnels between like distortions shows their average, and one on another of the host's sites may differ.", "approximate_point_group": "C1", "shells": [{"nucleus": "¹¹¹Cd", "count": 1, "role": "the defect's own", "place_Å": "-1.60 0.02 0.01", "from_the_nearest_atom_with_the_most_spin_Å": 3.2, "neighbours": "4 N at 2.16 to 2.24 Å", "spin_on_each_atom": {"HSE06": -0.011, "DD-PBE0": -0.007, "r²SCAN": -0.004, "PBEsol": 0.004, "PBEsol on the mesh": 0.004}, "spin_in_its_sphere_in_HSE06": {"s": 0.008, "p": -0.006, "d": -0.015, "f": -0.001}, "isotropic_a_MHz": {"HSE06": -49.0, "DD-PBE0": -37.7, "r²SCAN": -29.6, "PBEsol": -16.3, "PBEsol on the mesh": -17.4}, "axial_b_MHz": {"HSE06": 3.28, "DD-PBE0": 2.03, "r²SCAN": 1.44, "PBEsol": -1.37, "PBEsol on the mesh": -1.35}, "principal_values_in_HSE06_MHz": [-53.5, -51.1, -42.4], "axis_of_b_in_HSE06": "0.90 -0.35 -0.24"}, {"nucleus": "⁵⁷Fe", "count": 1, "role": "the defect's own and the one with the most spin in HSE06", "place_Å": "1.60 -0.02 -0.01", "neighbours": "4 N at 1.85 to 1.96 Å", "spin_on_each_atom": {"HSE06": 3.809, "DD-PBE0": 3.663, "r²SCAN": 3.53, "PBEsol": 3.216, "PBEsol on the mesh": 3.205}, "spin_in_its_sphere_in_HSE06": {"s": 0.019, "p": 0.075, "d": 3.631}, "isotropic_a_MHz": {"HSE06": -14.7, "DD-PBE0": -14.0, "r²SCAN": -10.4, "PBEsol": -11.3, "PBEsol on the mesh": -11.2}, "core's_part_of_a_in_HSE06_MHz": -31.3, "axial_b_MHz": {"HSE06": 1.72, "DD-PBE0": 2.12, "r²SCAN": 2.32, "PBEsol": 3.03, "PBEsol on the mesh": 3.09}, "principal_values_in_HSE06_MHz": [-17.4, -15.5, -11.3], "axis_of_b_in_HSE06": "0.00 -0.55 0.84"}, {"nucleus": "⁶⁹Ga", "count": 1, "place_Å": "0.01 -0.94 -2.67", "from_the_nearest_atom_with_the_most_spin_Å": 3.23, "neighbours": "4 N at 1.93 to 1.96 Å", "spin_on_each_atom": {"HSE06": 0.015, "DD-PBE0": 0.015, "r²SCAN": 0.017, "PBEsol": 0.019, "PBEsol on the mesh": 0.019}, "spin_in_its_sphere_in_HSE06": {"s": 0.005, "p": 0.013, "d": -0.001}, "isotropic_a_MHz": {"HSE06": 22.8, "DD-PBE0": 21.7, "r²SCAN": 22.8, "PBEsol": 22.5, "PBEsol on the mesh": 21.8}, "axial_b_MHz": {"HSE06": 1.89, "DD-PBE0": 2.0, "r²SCAN": 2.11, "PBEsol": 2.41, "PBEsol on the mesh": 2.42}, "principal_values_in_HSE06_MHz": [26.5, 21.1, 20.6], "axis_of_b_in_HSE06": "0.13 0.07 0.99", "quadrupole_coupling_eQVzz/h_MHz": {"HSE06": 15.2, "DD-PBE0": 14.8, "r²SCAN": 13.9, "PBEsol": 13.9, "PBEsol on the mesh": 14.1}, "η_in_HSE06": 0.2}, {"nucleus": "⁶⁹Ga", "count": 1, "place_Å": "0.02 -2.83 0.01", "from_the_nearest_atom_with_the_most_spin_Å": 3.23, "neighbours": "4 N at 1.93 to 1.95 Å", "spin_on_each_atom": {"HSE06": 0.016, "DD-PBE0": 0.016, "r²SCAN": 0.017, "PBEsol": 0.019, "PBEsol on the mesh": 0.019}, "spin_in_its_sphere_in_HSE06": {"s": 0.005, "p": 0.013}, "isotropic_a_MHz": {"HSE06": 22.2, "DD-PBE0": 20.9, "r²SCAN": 21.8, "PBEsol": 21.2, "PBEsol on the mesh": 23.2}, "axial_b_MHz": {"HSE06": 1.83, "DD-PBE0": 1.94, "r²SCAN": 2.07, "PBEsol": 2.36, "PBEsol on the mesh": 2.29}, "principal_values_in_HSE06_MHz": [25.9, 20.7, 20.0], "axis_of_b_in_HSE06": "0.08 0.90 -0.42", "quadrupole_coupling_eQVzz/h_MHz": {"HSE06": 11.1, "DD-PBE0": 10.7, "r²SCAN": 9.69, "PBEsol": 9.93, "PBEsol on the mesh": 10.0}, "η_in_HSE06": 0.62}, {"nucleus": "⁶⁹Ga", "count": 1, "place_Å": "3.16 -2.80 0.00", "from_the_nearest_atom_with_the_most_spin_Å": 3.19, "neighbours": "4 N at 1.93 to 1.97 Å", "spin_on_each_atom": {"HSE06": 0.011, "DD-PBE0": 0.011, "r²SCAN": 0.012, "PBEsol": 0.013, "PBEsol on the mesh": 0.014}, "spin_in_its_sphere_in_HSE06": {"s": 0.003, "p": 0.007, "d": 0.002}, "isotropic_a_MHz": {"HSE06": 13.2, "DD-PBE0": 13.2, "r²SCAN": 14.0, "PBEsol": 14.6, "PBEsol on the mesh": 16.0}, "axial_b_MHz": {"HSE06": 1.34, "DD-PBE0": 1.39, "r²SCAN": 1.43, "PBEsol": 1.62, "PBEsol on the mesh": 1.59}, "principal_values_in_HSE06_MHz": [15.9, 12.2, 11.5], "axis_of_b_in_HSE06": "-0.07 0.95 -0.30", "quadrupole_coupling_eQVzz/h_MHz": {"HSE06": 10.7, "DD-PBE0": 10.9, "r²SCAN": 10.3, "PBEsol": 10.5, "PBEsol on the mesh": 10.5}, "η_in_HSE06": 0.21}, {"nucleus": "⁶⁹Ga", "count": 1, "place_Å": "3.16 -0.92 -2.63", "from_the_nearest_atom_with_the_most_spin_Å": 3.18, "neighbours": "4 N at 1.93 to 1.98 Å", "spin_on_each_atom": {"HSE06": 0.011, "DD-PBE0": 0.011, "r²SCAN": 0.012, "PBEsol": 0.013, "PBEsol on the mesh": 0.013}, "spin_in_its_sphere_in_HSE06": {"s": 0.003, "p": 0.008, "d": 0.002}, "isotropic_a_MHz": {"HSE06": 12.5, "DD-PBE0": 12.7, "r²SCAN": 13.8, "PBEsol": 14.6, "PBEsol on the mesh": 15.3}, "axial_b_MHz": {"HSE06": 1.46, "DD-PBE0": 1.52, "r²SCAN": 1.57, "PBEsol": 1.77, "PBEsol on the mesh": 1.75}, "principal_values_in_HSE06_MHz": [15.4, 11.3, 10.8], "axis_of_b_in_HSE06": "-0.11 0.09 0.99", "quadrupole_coupling_eQVzz/h_MHz": {"HSE06": 13.2, "DD-PBE0": 13.3, "r²SCAN": 12.8, "PBEsol": 12.8, "PBEsol on the mesh": 13.0}, "η_in_HSE06": 0.13}, {"nucleus": "⁶⁹Ga", "count": 1, "place_Å": "4.76 0.02 0.01", "from_the_nearest_atom_with_the_most_spin_Å": 3.17, "neighbours": "4 N at 1.93 to 1.99 Å", "spin_on_each_atom": {"HSE06": 0.004, "DD-PBE0": 0.005, "r²SCAN": 0.006, "PBEsol": 0.007, "PBEsol on the mesh": 0.006}, "spin_in_its_sphere_in_HSE06": {"s": 0.003, "p": 0.002, "d": -0.001}, "isotropic_a_MHz": {"HSE06": 12.4, "DD-PBE0": 11.8, "r²SCAN": 12.2, "PBEsol": 10.4, "PBEsol on the mesh": 10.7}, "axial_b_MHz": {"HSE06": 0.39, "DD-PBE0": 0.44, "r²SCAN": 0.52, "PBEsol": 0.77, "PBEsol on the mesh": 0.72}, "principal_values_in_HSE06_MHz": [13.2, 12.2, 11.9], "axis_of_b_in_HSE06": "0.99 0.04 0.09", "quadrupole_coupling_eQVzz/h_MHz": {"HSE06": 14.5, "DD-PBE0": 14.4, "r²SCAN": 13.2, "PBEsol": 13.3, "PBEsol on the mesh": 13.4}, "η_in_HSE06": 0.17}, {"nucleus": "¹⁴N", "count": 1, "place_Å": "1.58 -0.01 1.94", "from_the_nearest_atom_with_the_most_spin_Å": 1.96, "neighbours": "3 Ga at 1.95 to 1.97 Å and 1 Fe at 1.96 Å", "spin_on_each_atom": {"HSE06": 0.165, "DD-PBE0": 0.173, "r²SCAN": 0.181, "PBEsol": 0.197, "PBEsol on the mesh": 0.2}, "spin_in_its_sphere_in_HSE06": {"s": 0.011, "p": 0.099}, "isotropic_a_MHz": {"HSE06": 7.05, "DD-PBE0": 6.93, "r²SCAN": 8.54, "PBEsol": 6.39, "PBEsol on the mesh": 6.52}, "core's_part_of_a_in_HSE06_MHz": -1.87, "axial_b_MHz": {"HSE06": 1.4, "DD-PBE0": 1.44, "r²SCAN": 1.48, "PBEsol": 1.34, "PBEsol on the mesh": 1.33}, "principal_values_in_HSE06_MHz": [9.85, 6.07, 5.21], "axis_of_b_in_HSE06": "0.03 0.02 1.00", "quadrupole_coupling_eQVzz/h_MHz": {"HSE06": -0.7, "DD-PBE0": -0.69, "r²SCAN": -0.72, "PBEsol": -0.73, "PBEsol on the mesh": -0.72}, "η_in_HSE06": 0.43}], "agreement_between_methods": {"about": "Each is against HSE06. The overlap is 1 − Σ|s − s′|/Σ(|s| + |s′|) over all atoms, and is 1 where their spins are the same. The counts and the mean are over the shells above that have a principal value of 5 MHz or more in HSE06, and the mean is of the changes' sizes, in the principal value whose axis lies nearest to that of HSE06's largest.", "DD-PBE0": {"overlap_of_the_atoms'_spins": 0.97, "shells_with_the_same_sign_of_a": "8 of 8", "same_strongest_shell": true, "mean_change_in_the_largest_principal_value_percent": 5}, "r²SCAN": {"overlap_of_the_atoms'_spins": 0.93, "shells_with_the_same_sign_of_a": "8 of 8", "same_strongest_shell": true, "mean_change_in_the_largest_principal_value_percent": 12}, "PBEsol": {"overlap_of_the_atoms'_spins": 0.86, "shells_with_the_same_sign_of_a": "8 of 8", "same_strongest_shell": false, "mean_change_in_the_largest_principal_value_percent": 17}}, "host_crystal": {"space_group": "P6_3mc", "primitive_cell_Å": ["3.1839 0.0000 0.0000", "-1.5920 2.7574 0.0000", "0.0000 0.0000 5.1846"], "supercell_matrix": [[3, -1, 1], [-2, -3, 2], [1, -2, -2]], "nearest_image_Å": 12.6}, "run_times": ["a rough start in PBEsol or PBEsol+U, an HSE06 relaxation, and the couplings in HSE06 and then in the three other methods, and in PBEsol on a mesh, in VASP (156 atoms): 12,117 s on 32 vCPUs (AMD EPYC)."]}